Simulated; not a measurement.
{"formula": "Tl2BaCr2O8", "space_group": "R-3m", "property": "orbital make-up of the electronic states", "method": {"name": "r²SCAN, with Löwdin's projections of the states", "program": "our DFT code", "known_error": "In our tests on 61 crystals, our DFT code and VASP agreed within 0.05 eV on a centre and 1 point on a share nine times in ten, but another choice of orbitals often changes a share by 10 to 60% of itself, and typically moves a centre by 0.1 eV, or by 0.3 for an early metal's d and 0.7 for a metal's p."}, "notes": ["Our DFT code projects the states on free atoms' orbitals, made orthogonal by Löwdin's method, and our own script averages over energy, so counts and shares are approximate.", "A shell's centre is the mean energy of the middle 80% of its filled states, over all its element's atoms, and its marks are the means around their 10% and 90% points. Its count includes its share of the bonds, so a formally empty shell has one too.", "What a shell has below the lowest energy that is counted, as in the 2s bands of N, O and F, is left out, so its count can be short.", "Energies are from the valence-band top, and states are counted down to −12 eV, or −17 for Tl 6s and Ba 5p. A shell may have gaps between its marks, so its centre is a mean and needn't be a level. Weight in a distant band can pull a mark far out, and the centre too.", "The shares of the highest filled and the lowest empty state are means over any states that are degenerate with them. Those within 0.3 eV can differ, since a flatter band nearby can outweigh that state.", "The rest of the states lies in shells that aren't named, such as most elements' outer s, or in no orbital, as between the atoms. Most metals' empty p shells aren't projected on, so their neighbours' counts and shares take in part of that weight.", "The empty d shell of Ba is projected on for the shares, and not for the counts.", "The d shell of Ba is wide enough to take in part of the neighbours' states, so its weight in the filled states can be too high.", "These states are calculated without spin–orbit coupling, which would split Ba 5p and Tl 6p.", "The remaining notes are on the crystal's structure and ground state.", "In a chromate or an alkali metal's vanadate, the gap in r²SCAN can be too wide, as four were by 15 to 23% in our tests."], "structure": {"cell": {"a": 5.758, "c": 22.205}, "sites": [["Tl", "6c", 0, 0, 0.2007], ["Ba", "3a", 0, 0, 0], ["Cr", "6c", 0, 0, 0.403], ["O", "6c", 0, 0, 0.3293], ["O", "18h", 0.1556, 0.8444, 0.5724]], "relaxed_in": "r²SCAN", "starting_structure": "a calculated one from the Materials Cloud three-dimensional crystals database, as copied in the data set Massive Atomic Diversity"}, "values": {"filled_shells": {"Tl 6s": {"electrons_per_atom": 1.8, "centre_eV": -2.28, "lower_mark_eV": -5.1, "upper_mark_eV": -0.2}, "Tl 6p": {"electrons_per_atom": 0.5, "centre_eV": -3.32, "lower_mark_eV": -4.9, "upper_mark_eV": -1.2}, "Ba 5p": {"electrons_per_atom": 5.9, "centre_eV": -10.47, "lower_mark_eV": -10.6, "upper_mark_eV": -9.6}, "Cr 3d": {"electrons_per_atom": 3.9, "centre_eV": -3.87, "lower_mark_eV": -4.6, "upper_mark_eV": -2.9}, "O 2p": {"electrons_per_atom": 4.7, "centre_eV": -2.32, "lower_mark_eV": -4.2, "upper_mark_eV": -0.8}}, "shares_within_0.3_eV_of_the_valence_band_top_percent": {"O 2p": 55, "Tl 6s": 39, "Cr 3d": 3, "Tl 6p": 1, "the rest": 2}, "shares_within_0.3_eV_of_the_conduction_band_bottom_percent": {"Cr 3d": 54, "O 2p": 35, "Tl 6p": 5, "Ba 5d": 1, "the rest": 4}, "shares_of_the_highest_filled_state_percent": {"O 2p": 54, "Tl 6s": 41, "Tl 6p": 1, "Cr 3d": 1, "the rest": 3}, "shares_of_the_lowest_empty_state_percent": {"Cr 3d": 53, "O 2p": 32, "Tl 6p": 8, "the rest": 6}}, "ground_state": {"method": "r²SCAN", "program": "our DFT code", "energy_above_hull_meV_per_atom": 0, "magnetic_order": "none"}, "notes_on_the_results": {"notes": ["The highest energy at which Ba 5p holds most of the states is −10.31 eV, and the next band begins 0.95 eV above that."]}, "run_times": {"this_property": ["Our DFT code, r²SCAN single point with density of states, 2 runs (13 atoms, 5×5×5 k-mesh, 12×12×12 k-mesh for the density of states): 10 to 29 s each on 16 vCPUs (AMD EPYC).", "Of these, the runs added for the analysis of the shells used 7.7 vCPU-minutes.", "Of these, the runs added for the analysis of the band edges used 2.7 vCPU-minutes."]}}